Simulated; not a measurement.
{"formula": "NaFeO2", "space_group": "P4_12_12", "property": "phonon spectrum", "method": {"name": "harmonic phonons by finite displacements in r²SCAN+U", "program": "The DFT code for the forces and phonopy 4.13 for the interpolation, with our own scripts for the force constants and sums", "known_error": "In our tests of r²SCAN on magnetic insulators, mostly with a U, the highest optical frequency at Γ, without any longitudinal shift, was typically 1% from the measured one and at worst 35% (17 crystals), and the entropy, which lacks the spins' part, up to 22% too low (4)."}, "notes": ["The force constants are from frozen waves at 6 distinct wavevectors, on a superlattice that is at least 11 Å across.", "The LO–TO splitting is from Born charges and ε∞ found by perturbation theory with PBEsol+U, on the crystal as relaxed in PBEsol+U, with a U of 3.5 eV on Fe, so the longitudinal modes and the highest frequency are less sure than the rest.", "The sums over the modes are given whether or not the crystal survives to each temperature, and leave out anharmonicity, thermal expansion and the spins' part.", "An instability between the calculated wavevectors could be missed, as could a weak one to a uniform strain.", "The Debye temperature is that of a Debye spectrum with the same mean frequency, and can lie far from the usual one, which rests on the sound waves.", "The dispersion's lines are in the reciprocal axes of the conventional cell, and run from Γ up to the wave that doubles the primitive cell. A point with * is interpolated, which is least sure for the lowest branches, and can make a real mode imaginary. At ζ = 0 the longitudinal modes have their shift for that direction.", "The remaining notes are on the crystal's structure and ground state.", "A real form can lie above another if it is made at high pressure or temperature. DFT can also misrank two forms, as r²SCAN puts rutile above anatase, and hcp Co above bcc.", "In our tests on oxides, the gap in r²SCAN with a U missed measured ones by 0.5 eV on average, and was about as often too wide as too narrow.", "r²SCAN+U can choose the wrong magnetic order, or give one to a crystal that really has none."], "values": {"has_imaginary_modes": false, "highest_frequency_cm-1": 745, "optical_frequencies_at_gamma_cm-1": [54, 110, 110, 129, 148, 150, 150, 156, 159, 165, 189, 198, 210, 225, 225, 239, 239, 244, 252, 252, 271, 281, 283, 283, 298, 299, 299, 320, 340, 412, 412, 419, 446, 465, 472, 497, 497, 619, 633, 635, 637, 637, 732, 732, 740], "frequencies_at_zone_boundary_cm-1": {"M": [42, 42, 67, 67, 124, 124, 127, 127, 138, 138, 143, 143, 160, 160, 178, 178, 192, 192, 242, 242, 247, 247, 251, 251, 289, 289, 302, 302, 318, 318, 319, 319, 448, 448, 455, 455, 474, 474, 490, 490, 628, 628, 628, 628, 739, 739, 745, 745], "X": [54, 54, 88, 88, 104, 104, 120, 120, 139, 139, 162, 162, 169, 169, 194, 194, 202, 202, 218, 218, 254, 254, 279, 279, 284, 284, 289, 289, 316, 316, 325, 325, 418, 418, 452, 452, 480, 480, 490, 490, 624, 624, 636, 636, 732, 732, 744, 744], "A": [63, 63, 63, 63, 120, 120, 120, 120, 150, 150, 150, 150, 177, 177, 177, 177, 230, 230, 230, 230, 240, 240, 240, 240, 284, 284, 284, 284, 317, 317, 317, 317, 440, 440, 440, 440, 495, 495, 495, 495, 628, 628, 628, 628, 742, 742, 742, 742], "R": [65, 65, 86, 86, 117, 117, 122, 122, 147, 147, 173, 173, 182, 182, 186, 186, 215, 215, 232, 232, 241, 241, 251, 251, 273, 273, 290, 290, 318, 318, 321, 321, 415, 415, 462, 462, 463, 463, 506, 506, 625, 625, 636, 636, 731, 731, 744, 744], "Z": [76, 76, 79, 79, 101, 101, 128, 128, 171, 171, 174, 174, 192, 192, 196, 196, 213, 213, 223, 223, 254, 254, 255, 255, 260, 260, 291, 291, 304, 304, 333, 333, 414, 414, 434, 434, 471, 471, 506, 506, 635, 635, 636, 636, 731, 731, 738, 738]}, "dispersion_cm-1": {"(ζ, 0, 0)": {"ζ = 0": [0, 0, 0, 54, 110, 110, 129, 148, 150, 156, 159, 160, 165, 189, 198, 210, 225, 229, 239, 242, 244, 252, 254, 271, 281, 283, 284, 298, 299, 312, 320, 340, 412, 419, 434, 446, 465, 472, 497, 497, 619, 633, 635, 637, 723, 732, 740, 740], "ζ = 1/4*": [44, 49, 62, 80, 101, 111, 121, 129, 142, 143, 144, 162, 172, 187, 192, 197, 210, 228, 232, 233, 244, 263, 268, 274, 278, 282, 285, 294, 309, 315, 320, 334, 413, 420, 440, 461, 462, 474, 493, 499, 620, 631, 635, 637, 727, 733, 742, 742], "ζ = 1/2": [54, 54, 88, 88, 104, 104, 120, 120, 139, 139, 162, 162, 169, 169, 194, 194, 202, 202, 218, 218, 254, 254, 279, 279, 284, 284, 289, 289, 316, 316, 325, 325, 418, 418, 452, 452, 480, 480, 490, 490, 624, 624, 636, 636, 732, 732, 744, 744]}, "(ζ, ζ, 0)": {"ζ = 0": [0, 0, 0, 54, 110, 110, 129, 148, 150, 156, 159, 160, 165, 189, 198, 210, 225, 229, 239, 242, 244, 252, 254, 271, 281, 283, 284, 298, 299, 312, 320, 340, 412, 419, 434, 446, 465, 472, 497, 497, 619, 633, 635, 637, 723, 732, 740, 740], "ζ = 1/4*": [40, 65, 74, 98, 104, 109, 110, 125, 128, 139, 143, 154, 170, 175, 180, 192, 210, 225, 225, 241, 247, 253, 265, 276, 278, 285, 288, 299, 309, 316, 321, 330, 425, 425, 449, 458, 464, 475, 493, 498, 620, 629, 633, 639, 730, 736, 742, 743], "ζ = 1/2": [42, 42, 67, 67, 124, 124, 127, 127, 138, 138, 143, 143, 160, 160, 178, 178, 192, 192, 242, 242, 247, 247, 251, 251, 289, 289, 302, 302, 318, 318, 319, 319, 448, 448, 455, 455, 474, 474, 490, 490, 628, 628, 628, 628, 739, 739, 745, 745]}, "(0, 0, ζ)": {"ζ = 0": [0, 0, 0, 54, 110, 110, 129, 148, 150, 150, 156, 159, 165, 190, 198, 210, 225, 225, 239, 239, 244, 252, 252, 280, 281, 283, 283, 298, 299, 299, 322, 340, 412, 412, 419, 446, 465, 490, 497, 497, 633, 635, 637, 637, 723, 732, 732, 740], "ζ = 1/4*": [38, 39, 70, 73, 112, 118, 124, 126, 142, 164, 168, 172, 179, 194, 202, 208, 211, 215, 231, 242, 243, 243, 269, 270, 270, 275, 276, 294, 296, 317, 317, 340, 410, 417, 421, 443, 466, 482, 496, 508, 634, 635, 637, 637, 726, 732, 735, 740], "ζ = 1/2": [76, 76, 79, 79, 101, 101, 128, 128, 171, 171, 174, 174, 192, 192, 196, 196, 213, 213, 223, 223, 254, 254, 255, 255, 260, 260, 291, 291, 304, 304, 333, 333, 414, 414, 434, 434, 471, 471, 506, 506, 635, 635, 636, 636, 731, 731, 738, 738]}}, "density_of_states": {"bin_width_cm-1": 40, "percent_of_modes": [0, 6, 7, 10, 10, 9, 11, 10, 4, 0, 4, 8, 4, 0, 0, 8, 0, 0, 8]}, "mean_frequency_cm-1": 324, "mean_frequency_by_element_cm-1": {"Na": 196, "Fe": 275, "O": 413}, "debye_temperature_of_the_mean_frequency_K": 622, "widest_gap_cm-1": 109, "branch_groups": [{"branches": 32, "range_cm-1": [0, 340], "kinetic_energy_percent": {"Na": 37, "O": 36, "Fe": 27}}, {"branches": 8, "range_cm-1": [410, 510], "kinetic_energy_percent": {"O": 69, "Fe": 29}}, {"branches": 4, "range_cm-1": [619, 640], "kinetic_energy_percent": {"O": 85, "Fe": 15}}, {"branches": 4, "range_cm-1": [723, 745], "kinetic_energy_percent": {"O": 91}}], "zero_point_energy_meV_per_atom": 60.3, "vibrational_free_energy_meV_per_atom": {"50 K": 60, "100 K": 58, "200 K": 47, "298 K": 28, "600 K": -67, "1000 K": -249}, "vibrational_entropy_J_per_K_mol_atoms": {"50 K": 1.7, "100 K": 5.9, "200 K": 14.8, "298 K": 22.0, "600 K": 37.3, "1000 K": 49.6}, "isochoric_heat_capacity_J_per_K_mol_atoms": {"50 K": 3.5, "100 K": 9.2, "200 K": 16.4, "298 K": 19.8, "600 K": 23.4, "1000 K": 24.3}, "isochoric_specific_heat_at_298_K_J_per_g_K": 0.716, "mean_on_site_force_constant_N_per_m": {"Na": 61, "Fe": 351, "O": 202}, "rms_displacement_along_one_axis_at_298_K_Å": {"Na": 0.137, "Fe": 0.087, "O": 0.112}, "rms_displacement_along_one_axis_at_0_K_Å": {"Na": 0.069, "Fe": 0.042, "O": 0.062}, "rms_displacement_by_axis_at_298_K_Å": {"Na": {"c": 0.108, "perpendicular to c": 0.15}, "Fe": {"c": 0.082, "perpendicular to c": 0.089}, "O": {"c": 0.098, "perpendicular to c": 0.118}}}, "measured": ["Measured on NaFeO2 (phase not stated): heat capacity 84.52 J/(mol K) (298.15 K, 98.6% pure).", "Measured on NaFeO2 (phase not stated): heat capacity 84.24 J/(mol K) (296.11 K).", "Measured on NaFeO2 (phase not stated): standard entropy 22.1 J/(K·mol of atoms) (298 K).", "Measured on Na2Fe2O4 (phase not stated): standard entropy 176.56 J/(mol K) (298 K)."], "structure": {"cell": {"a": 5.562, "c": 7.185}, "sites": [["Na", "4a", 0.198, 0.198, 0], ["Fe", "4a", 0.8141, 0.8141, 0], ["O", "8b", 0.1464, 0.7783, 0.9636]], "relaxed_in": "r²SCAN+U (U = 2.5 eV on Fe)", "starting_structure": "a calculated one from the Materials Project"}, "ground_state": {"method": "r²SCAN+U", "program": "dft", "energy_above_hull_meV_per_atom": 10, "magnetic_order": "antiferromagnetic"}, "notes_on_the_results": {"notes": ["The optical frequencies at Γ are without the shift of the longitudinal modes, which takes none above the highest.", "The zone's boundary is listed only where a wave doubles the cell. The softest mode there has 49% of its kinetic energy on Na, 33% on O and 18% on Fe. Na moves furthest.", "The forces are those of its calculated antiferromagnetic order at 0 K.", "The remaining notes are on the crystal's structure and ground state.", "The crystal lies 10 meV per atom above another structure of this formula, one from the Materials Project in space group R-3m."]}, "run_times": {"this_property": ["r²SCAN+U single point (16 atoms, 4×4×4 k-mesh, spin-polarised): 39 s on 4 vCPUs (AMD EPYC).", "r²SCAN+U single point, 60 runs (spin-polarised): from 12 s (16 atoms, 4×4×4 k-mesh) to 35 s (32 atoms, 32 k-points) on 16 vCPUs (AMD EPYC), summing to 26 min.", "PBEsol+U single point, 2 runs (16 atoms, spin-polarised): 11 s (36 k-points) and 27 s (192 k-points) on 4 vCPUs (AMD EPYC).", "PBEsol+U relaxation (16 atoms, 36 k-points, spin-polarised, 5 steps): 23 s on 4 vCPUs (AMD EPYC).", "PBEsol+U single point with band energies, 2 runs (16 atoms, 192 k-points, spin-polarised): 15 s (bands at 20 k-points) and 19 s (bands at 55 k-points) on 16 vCPUs (AMD EPYC).", "PBEsol+U single point with band energies (16 atoms, 192 k-points, bands at 10 k-points, spin-polarised): 36 s on 4 vCPUs (AMD EPYC).", "PBEsol+U DFPT permittivity and Born charges with their ground state (16 atoms, 64 k-points, further k-points of its own for the field's response, spin-polarised): 41 s on 16 vCPUs (AMD EPYC).", "phonopy, phonon spectrum and thermal properties from given force constants (16 atoms): 4 s on 4 vCPUs (AMD EPYC).", "phonopy, phonon density of states from given force constants (16 atoms): 3 s on 4 vCPUs (AMD EPYC).", "phonopy, phonon dispersion from given force constants (16 atoms): 2 s on 4 vCPUs (AMD EPYC).", "Together these used 7.3 vCPU-hours."]}}